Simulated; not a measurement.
{"formula": "Sr8La3Ru3O21", "space_group": "P1", "property": "Bader charges", "method": {"name": "r²SCAN, with Bader's analysis of the density", "program": "our DFT code", "known_error": "In our tests on over 100 crystals, our DFT code's and VASP's mean charges of an element differed by 0.01 e in the median, and by about 0.3 e at most, in perchlorates, where our DFT code's match a calculation with all the electrons."}, "notes": ["Sites are numbered by element in the order of the structure's list, and are given only where an element's atoms differ by 0.05 e or more.", "A Bader charge is not an oxidation state: in a salt it's usually smaller, and in an alloy it also counts how the atoms share the space.", "Our own script averages the atoms' charges, and gives any maximum of the density on a bond between two like atoms of a non-metal or metalloid to those atoms.", "The remaining notes are on the crystal's structure and ground state.", "r²SCAN can choose the wrong magnetic order, or give one to a crystal that really has none."], "caution": "The crystal's structure or ground state is in some doubt; see the notes after the results.", "structure": {"cell": {"a": 5.739, "b": 6.909, "c": 14.63, "alpha": 98.82, "beta": 89.89, "gamma": 114.1}, "sites": [["Sr", "1a", 0, 0, 0], ["Sr", "1a", 0.0322, 0.1119, 0.7248], ["Sr", "1a", 0.0613, 0.148, 0.4852], ["Sr", "1a", 0.3425, 0.6656, 0.6638], ["Sr", "1a", 0.3854, 0.7955, 0.1373], ["Sr", "1a", 0.4681, 0.9284, 0.8782], ["Sr", "1a", 0.6909, 0.4309, 0.0599], ["Sr", "1a", 0.7926, 0.5665, 0.5145], ["La", "1a", 0.1398, 0.2924, 0.2547], ["La", "1a", 0.4106, 0.8265, 0.3926], ["La", "1a", 0.714, 0.4677, 0.805], ["Ru", "1a", 0.2059, 0.459, 0.9367], ["Ru", "1a", 0.5419, 0.1233, 0.6008], ["Ru", "1a", 0.8901, 0.7854, 0.2643], ["O", "1a", 0.0918, 0.6752, 0.9789], ["O", "1a", 0.182, 0.5293, 0.8106], ["O", "1a", 0.1875, 0.905, 0.5832], ["O", "1a", 0.1931, 0.4655, 0.4083], ["O", "1a", 0.2109, 0.3931, 0.0624], ["O", "1a", 0.2517, 0.9888, 0.2748], ["O", "1a", 0.3033, 0.2326, 0.8826], ["O", "1a", 0.4406, 0.3568, 0.6436], ["O", "1a", 0.452, 0.0606, 0.0446], ["O", "1a", 0.5204, 0.1796, 0.476], ["O", "1a", 0.5235, 0.6034, 0.2515], ["O", "1a", 0.5497, 0.0737, 0.7277], ["O", "1a", 0.5615, 0.6516, 0.9576], ["O", "1a", 0.6491, 0.8878, 0.551], ["O", "1a", 0.7753, 0.7876, 0.7803], ["O", "1a", 0.8064, 0.0268, 0.3207], ["O", "1a", 0.8563, 0.2537, 0.915], ["O", "1a", 0.8683, 0.8804, 0.1506], ["O", "1a", 0.9023, 0.3413, 0.6192], ["O", "1a", 0.9336, 0.7617, 0.3877], ["O", "1a", 0.9667, 0.5529, 0.2154]], "relaxed_in": "r²SCAN", "starting_structure": "a calculated one from the Alexandria database"}, "values": {"mean_charges_e": {"Sr": 1.6, "La": 2.13, "Ru": 2.13, "O": -1.22}, "charges_of_unlike_sites_e": {"Ru1": 2.15, "Ru2": 2.05, "Ru3": 2.2, "O1": -1.1, "O2": -1.25, "O3": -1.25, "O4": -1.37, "O5": -1.21, "O6": -1.18, "O7": -1.19, "O8": -1.25, "O9": -1.29, "O10": -1.21, "O11": -1.2, "O12": -1.24, "O13": -1.18, "O14": -1.28, "O15": -1.4, "O16": -1.19, "O17": -1.2, "O18": -1.15, "O19": -1.28, "O20": -1.1, "O21": -1.11}, "mean_basin_volumes_Å3": {"Sr": 16.5, "La": 19.0, "Ru": 9.4, "O": 14.4}}, "ground_state": {"method": "r²SCAN", "program": "our DFT code", "energy_above_hull_meV_per_atom": 33, "magnetic_order": "antiferromagnetic"}, "notes_on_the_results": {"notes": ["The remaining notes are on the crystal's structure and ground state.", "Without a U, the gap in r²SCAN of a compound with moments on an open d shell can be several times too narrow.", "The ground state leaves out spin–orbit coupling, which is strong on Ru, and can change or remove the moments, and with them the order and any gap."]}, "run_times": {"this_property": ["Our DFT code, r²SCAN single point with Bader charges (70 atoms, 120 k-points, spin-polarised): 14 min on 32 vCPUs (AMD EPYC)."]}}